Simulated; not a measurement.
{"formula": "CaAu4Zn2", "space_group": "I4/mmm", "property": "Mössbauer parameters", "of": {"nucleus": "197Au"}, "method": {"name": "r²SCAN", "program": "dft", "known_error": "Those of linear gold(I) were 11 to 38% too small, and those of square-planar gold(III) up to 1.9 mm/s off, most of all where the measured one is near zero."}, "notes": ["Spin–orbit coupling is left out, which can move the gradients at and beside Au. In our tests it moved some heavy elements' by next to nothing, and Bi's in Bi₂Se₃ by over half.", "The line was fitted to shifts from −1.47 to +2.45 mm/s, so one outside that range may be further off."], "values": {"sites": {"Au": {"isomer_shift_mm_per_s": null, "quadrupole_splitting_mm_per_s": 1.7, "Vzz_1e21_V_per_m2": 16.0, "asymmetry": 0.19, "Vzz_axis": "at right angles to c (towards a neighbouring Ca)"}}}, "structure": {"cell": {"a": 6.94, "c": 5.306}, "sites": [["Ca", "2a", 0, 0, 0], ["Au", "8h", 0.2994, 0.2994, 0], ["Zn", "4d", 0, 0.5, 0.25]], "relaxed_in": "r²SCAN", "starting_structure": "a calculated one, made by putting other elements into a structure from the Materials Project or the Crystallography Open Database and relaxing it with the learned potential PET-OMat"}, "ground_state": {"method": "r²SCAN", "program": "dft", "energy_above_hull_meV_per_atom": 0, "magnetic_order": "none"}, "notes_on_the_results": {"notes": ["The parameters are for atoms at rest. Velocities are for the γ ray of 77.3 keV. The splitting has the sign of eQVzz, for the ground level's tabulated quadrupole moment Q of +547 mb (Stone, IAEA, INDC(NDS)-0833, 2021).", "At Au the isomer shift comes out as +3.23 mm/s.", "By Löwdin's projections in the DFT code, Au's d orbitals hold 9.76 electrons, and dxy + dx²−y² − (dxz + dyz)/2 − dz² is 0.00, with z along the axis of Vzz. These counts move charge from anions to cations, so they compare only between sites with like neighbours, and to about 0.03 electron. A positive imbalance makes Vzz more positive, but uneven p orbitals, which aren't counted, often outweigh it.", "The isomer shift is against a source in Pt, from the density at the nucleus by a straight line that is fitted to the measured shifts of 12 sites. It misses those by nearly a fifth of their range, so the shift isn't given as a value."]}, "run_times": {"this_property": ["r²SCAN single point with electric field gradients (7 atoms, 16×16×16 k-mesh): 56 s on 4 vCPUs (Intel Xeon).", "r²SCAN single point with electric field gradients on a coarser k-mesh as a check (7 atoms, 1,536 k-points): 41 s on 4 vCPUs (Intel Xeon).", "r²SCAN single point (7 atoms, 720 k-points): 19 s on 4 vCPUs (AMD EPYC).", "Together these used 7.7 vCPU-minutes."]}}